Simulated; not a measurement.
{"formula": "Zr4InAsN2", "space_group": "P-6m2", "property": "optical response and colour of a metal", "method": {"name": "r²SCAN", "program": "dft", "known_error": "In our tests on 21 metals, its reflectance near 633 nm missed the measured one by 4 percentage points in the median, but by 19 to 28 in copper, TiN and AuAl₂, and in an earlier test by 38 in VN."}, "notes": ["The spectrum is that of independent particles, without local fields or spin–orbit coupling. The free electrons' damping isn't calculated, but taken as 0.1 eV. The transitions between bands are smeared by 0.1 eV, and their lifetimes, which would smooth peaks and dips, are left out.", "A reflectance is a flat surface's at normal incidence, and the colour is that of its mirror reflection in daylight. They and ε are means over polarisations. The film is free-standing and has that mean ε, and the sunlight is AM1.5G. The sphere is far smaller than the wavelength, and a value for a range is a mean over photon energy. The dip is the lowest clear local minimum from 390 to 750 nm, and its place is only rough.", "The lowest plasmon is taken as the first energy at which ε₁ rises through zero with an ε₂ under 2, or under 5 if that zero is sharp. The strongest peak of energy loss can lie far higher. Over 8 eV ε₁ often grazes zero, so the plasmon can be many eV wide, and another zero could have counted. Its energy hasn't been tested against measurement."], "values": {"unscreened_plasma_energy_of_free_electrons_eV": 3.09, "least_unscreened_plasma_energy_over_polarisations_eV": 2.72, "polarisation_of_plasmon_and_onset": "across c", "lowest_plasmon_eV": 15.19, "interband_onset_eV": null, "reflectance_percent": {"450 nm": 54, "550 nm": 52, "633 nm": 54, "650 nm": 54}, "permittivity_at_633_nm": {"ε1": 1.1, "ε2": 21}, "dip_in_reflectance": {"wavelength_nm": 490, "reflectance_percent": 49}, "interband_ε2": {"0.5 eV": 52, "0.75 eV": 41, "1 eV": 34, "1.25 eV": 28, "1.5 eV": 24, "2 eV": 21, "3 eV": 13, "5 eV": 7.5}, "colour_CIELAB": {"L*": 77, "a*": 3, "b*": 0, "C*": 3}, "sunlight_absorbed_by_an_opaque_piece_percent": 44, "daylight_through_a_10_nm_film_percent": 24, "width_of_hyperbolic_range_eV": 0.0, "absorption_of_a_small_sphere_in_water_um2_per_um3": {"400 to 700 nm": 15, "700 to 1350 nm": 5.1}, "mean_interband_ε2_from_800_to_2500_nm": 34}, "structure": {"cell": {"a": 3.377, "c": 13.547}, "sites": [["Zr", "2g", 0, 0, 0.3608], ["Zr", "2h", "1/3", "2/3", 0.1808], ["In", "1a", 0, 0, 0], ["As", "1d", "1/3", "2/3", 0.5], ["N", "2i", "2/3", "1/3", 0.2684]], "relaxed_in": "r²SCAN", "starting_structure": "a calculated one from the Open Quantum Materials Database"}, "ground_state": {"method": "r²SCAN", "program": "dft", "energy_above_hull_meV_per_atom": 68, "magnetic_order": "none"}, "notes_on_the_results": {"notes": ["The free electrons' plasma energy is 3.09 eV (3.3 across c and 2.7 along c). The plasmon is given for light polarised across c, where the crystal conducts best. That polarisation's ε₁ first rises through zero at 0.92 eV, but with an ε₂ of 37 that is too damped to count as a plasmon. The lowest zero that is sharp, or has little loss, is the plasmon at 15.19 eV.", "For light polarised across c, the ε₂ of the transitions between bands is already over 1 at 0.3 eV, the lowest energy that is looked at, so no onset is given. A clear window, in which it stays under 1 just above the plasmon, is looked for only where the plasmon lies under 5 eV.", "At 633 nm, by axis, ε is −2.2 + 22i across c and 7.7 + 20i along c. Depending on the polarisation, it reflects 57% across c and 49% along c, a contrast of 7 points by the unrounded values.", "The absorption of a small sphere of it in water has no strong, clear peak between 0.5 and 5 eV, but rises to 56 μm² per μm³ by 5 eV. The sphere's plasmon needs ε₁ near −3.5 and a small ε₂.", "From 2.70 eV to 3.33 eV, ε₁ is negative for one polarisation and positive for another, and that is the widest of several such stretches. But to count as hyperbolic it has to be larger in size than ε₂ in both, and no such range is 0.05 eV wide. Within that stretch it comes nearest at 3.04 eV, where ε is −3.8 + 11i across c and 1.7 + 16i along c."]}, "run_times": {"this_property": ["r²SCAN single point with independent-particle optics (8 atoms, 676 k-points, 106 bands, k·p interpolation between the k-points): 80 s on 4 vCPUs (AMD EPYC)."]}}